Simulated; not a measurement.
{"formula": "Dy3Cu4Sn4", "space_group": "Immm", "property": "optical response and colour of a metal", "method": {"name": "r²SCAN", "program": "our DFT code", "known_error": "In our tests on 21 metals, its reflectance near 633 nm missed the measured one by 4 percentage points in the median, but by 19 to 28 in copper, TiN and AuAl₂, and in an earlier test by 38 in VN."}, "notes": ["The spectrum is that of independent particles, without local fields or spin–orbit coupling. The free electrons' damping isn't calculated, but taken as 0.1 eV. The transitions between bands are smeared by 0.1 eV, and their lifetimes, which would smooth peaks and dips, are left out.", "A reflectance is a flat surface's at normal incidence, and the colour is that of its mirror reflection in daylight. They and ε are means over polarisations. The film is free-standing and has that mean ε, and the sunlight is AM1.5G. The sphere is far smaller than the wavelength, and a value for a range is a mean over photon energy. The dip is the lowest clear local minimum from 390 to 750 nm, and its place is only rough.", "r²SCAN puts the filled d bands of Cu too high, so any transitions from them begin too low, in a true metal by some tenths of an eV. The 4f electrons of Dy are held in the core, so every transition from or to them is missing.", "The lowest plasmon is taken as the first energy at which ε₁ rises through zero with an ε₂ under 2, or under 5 if that zero is sharp. The strongest peak of energy loss can lie far higher. Over 8 eV ε₁ often grazes zero, so the plasmon can be many eV wide, and another zero could have counted. Its energy hasn't been tested against measurement.", "The remaining notes are on the crystal's structure and ground state.", "Dy is calculated as trivalent, with its 4f electrons held in the core, so their moment and levels are left out. Its PAW file is pslibrary's, regenerated with an added f projector that was set by agreement with VASP.", "The ground state's values with spin–orbit coupling are our DFT code's without it, plus the changes that VASP finds in r²SCAN, since our DFT code can't add it with our PAW files that hold 4f electrons in the core."], "structure": {"cell": {"a": 4.441, "b": 6.912, "c": 14.623}, "sites": [["Dy", "2a", 0, 0, 0], ["Dy", "4j", 0.5, 0, 0.3682], ["Cu", "8l", 0, 0.3132, 0.3295], ["Sn", "4h", 0, 0.2026, 0.5], ["Sn", "4i", 0, 0, 0.2164]], "relaxed_in": "r²SCAN", "starting_structure": "a calculated one from the Materials Project"}, "values": {"unscreened_plasma_energy_of_free_electrons_eV": 3.17, "least_unscreened_plasma_energy_over_polarisations_eV": 2.51, "polarisation_of_plasmon_and_onset": "along a", "lowest_plasmon_eV": 14.3, "interband_onset_eV": null, "reflectance_percent": {"450 nm": 49, "550 nm": 48, "633 nm": 47, "650 nm": 49}, "permittivity_at_633_nm": {"ε1": 5.2, "ε2": 17}, "dip_in_reflectance": {"wavelength_nm": 610, "reflectance_percent": 45}, "interband_ε2": {"0.5 eV": 32, "0.75 eV": 23, "1 eV": 18, "1.25 eV": 17, "1.5 eV": 24, "2 eV": 16, "3 eV": 18, "5 eV": 8.8}, "colour_CIELAB": {"L*": 75, "a*": -1, "b*": -2, "C*": 2}, "sunlight_absorbed_by_an_opaque_piece_percent": 49, "daylight_through_a_10_nm_film_percent": 24, "width_of_hyperbolic_range_eV": 0.0, "absorption_of_a_small_sphere_in_water_um2_per_um3": {"400 to 700 nm": 12, "700 to 1350 nm": 4.9}, "mean_interband_ε2_from_800_to_2500_nm": 22}, "ground_state": {"method": "r²SCAN", "program": "our DFT code", "energy_above_hull_meV_per_atom": 0, "magnetic_order_without_4f_moments": "none"}, "notes_on_the_results": {"notes": ["The free electrons' plasma energy is 3.17 eV (3.8 along a, 3.0 along b and 2.5 along c). The plasmon is given for light polarised along a, where the crystal conducts best. That polarisation's ε₁ first rises through zero at 0.90 eV, but with an ε₂ of 20 that is too damped to count as a plasmon. The lowest zero that is sharp, or has little loss, is the plasmon at 14.30 eV.", "Up to 8 eV, the mean ε₂ of the transitions between bands has a local peak of 23 at 1.6 eV. For light polarised along a, the ε₂ of the transitions between bands is already over 1 at 0.3 eV, the lowest energy that is looked at, so no onset is given. A clear window, in which it stays under 1 just above the plasmon, is looked for only where the plasmon lies under 5 eV.", "At 633 nm, depending on the polarisation, it reflects 45% along a, 49% along b and 47% along c, a contrast of 4 points.", "The absorption of a small sphere of it in water has no strong, clear peak between 0.5 and 5 eV, but rises to 60 μm² per μm³ by 5 eV. The sphere's plasmon needs ε₁ near −3.5 and a small ε₂.", "From 2.96 eV to 3.97 eV, ε₁ is negative for one polarisation and positive for another, and that is the widest of several such stretches. But to count as hyperbolic it has to be larger in size than ε₂ in both, and no such range is 0.05 eV wide. Within that stretch it comes nearest at 3.24 eV, where ε is 2.8 + 16i along a, −3.3 + 19i along b and −0.02 + 16i along c."]}, "run_times": {"this_property": ["Our DFT code, r²SCAN single point with independent-particle optics (11 atoms, 320 k-points, 80 empty bands): 37 min on 4 vCPUs (AMD EPYC)."]}}